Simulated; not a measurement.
{"formula": "In5SnSb3Te", "space_group": "P1", "property": "surface energy and work function", "of": {"face": "(1 -1 1)", "terminations": ["3 In (out of 5 In), with SnSb3Te at 0.93 Å beneath it as cut", "2 In (out of 5 In), with SnSb3Te at 2.81 Å beneath it as cut"]}, "method": {"name": "r²SCAN+rVV10 on a slab", "program": "dft", "known_error": "In our r²SCAN tests, work functions were 0.2 eV too low on average and up to 0.7 (37 faces of 16 crystals), and five elements' mean surface energies within 21% of measurement; compounds' are untested."}, "notes": ["The surface stress is rough: in our test on one face of a metal, it went from 0.8 to 1.9 N/m with the mesh and the thickness.", "The cut shares one plane's atoms unevenly between the two sides, and a face that ends in a whole plane can have very different values.", "The slab's two sides differ, so its energy and stress are their means, and any pair of numbers is in the order of the terminations.", "The slab is bare and stoichiometric. A learned potential (PET-OMat) chose its cut and starting positions, from which r²SCAN+rVV10 relaxed it, with its middle held. A reconstruction may have been missed, and no other thickness was tried.", "The values leave out spin–orbit coupling.", "The remaining notes are on the crystal's structure and ground state.", "Without spin–orbit coupling, a narrow gap in r²SCAN+rVV10 of a compound of Sb, Te, Hg or Tl can be too wide as well as too narrow."], "caution": "Some of these results are doubtful; see the notes after them.", "structure": {"cell": {"a": 6.549, "b": 8.034, "c": 8.017, "alpha": 80.25, "beta": 65.87, "gamma": 65.92}, "sites": [["In", "1a", 0, 0, 0], ["In", "1a", 0.1793, 0.4049, 0.201], ["In", "1a", 0.3926, 0.8074, 0.385], ["In", "1a", 0.602, 0.1951, 0.5753], ["In", "1a", 0.7985, 0.6151, 0.7836], ["Sn", "1a", 0.0499, 0.1037, 0.2897], ["Sb", "1a", 0.2497, 0.5044, 0.49], ["Sb", "1a", 0.4368, 0.9036, 0.6896], ["Sb", "1a", 0.8452, 0.704, 0.0877], ["Te", "1a", 0.642, 0.3071, 0.8876]], "relaxed_in": "r²SCAN+rVV10", "starting_structure": "a calculated one from the Materials Project", "slab": {"atoms": 30, "thickness_A": 11.3, "surface_cell": {"a": 8.02, "b": 12.26, "gamma": 71.0}}}, "values": {"mean_surface_energy_J_per_m2": 0.73, "work_function_eV": [4.47, 4.32], "mean_tensile_surface_stress_averaged_over_directions_N_per_m": 1.0, "outer_atoms_move_out_from_slab_middle_A": [{"In": {"least": -0.99, "greatest": -0.79}}, {"In": -0.63}]}, "ground_state": {"method": "r²SCAN+rVV10", "program": "dft", "energy_above_hull_meV_per_atom": 10, "magnetic_order": "none"}, "notes_on_the_results": {"notes": ["Relaxing forms new Sb–Sb bonds of 3.11 Å.", "It moves In atoms by up to 2.7 Å, so the values are of a face that has rearranged, and may no longer end as it was cut.", "The cut breaks 4.3 In–Sb (2.82 to 2.83 Å), 3.2 In–Te (2.92 to 2.94 Å) and 2.2 In–Sn (2.77 to 2.78 Å) bonds per nm², for the two new faces together.", "Another cut of this face gives 0.66 J/m², as the mean of its two sides."]}, "run_times": {"this_property": ["The learned potential PET-OMat, first guess at the structure, which DFT may not use (10 atoms): 9 s on 4 vCPUs (Intel Xeon).", "The learned potential PET-OMat, screening and relaxations of candidate slabs, 3 runs (at most 112 atoms): from 59 s (1 face) to 3.0 min (18 faces) on 16 vCPUs, summing to 5.2 min.", "r²SCAN+rVV10 relaxation in a fixed cell (50 atoms, 10 k-points, cell with vacuum, 5 steps): 7 s on one H100 GPU.", "r²SCAN+rVV10 relaxation in a fixed cell, 4 runs (cell with vacuum): from 95 s (30 atoms, 15 k-points, 7 steps) to 3.5 min (40 atoms, 18 k-points, 7 steps) on 16 vCPUs (AMD EPYC), summing to 8.4 min.", "r²SCAN+rVV10 single point (50 atoms, 21 k-points, cell with vacuum): 7 s on one H100 GPU.", "r²SCAN+rVV10 single point (10 atoms, 609 k-points): 4.3 min on 4 vCPUs (Intel Xeon Platinum 8488C).", "r²SCAN+rVV10 single point, 7 runs: from 56 s (10 atoms, 567 k-points) to 4.4 min (20 atoms, 324 k-points) on 16 vCPUs, summing to 15 min.", "r²SCAN+rVV10 single point with band energies, 3 runs (cell with vacuum): from 1.8 min (20 atoms, 63 k-points, bands at 20 k-points) to 4.6 min (50 atoms, 21 k-points, bands at 11 k-points) on 16 vCPUs, summing to 11 min.", "Together these used 11 vCPU-hours and 15 s of an H100.", "These runs were for 5 cuts of its faces together."]}}